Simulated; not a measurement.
{"material": "amorphous Hf₆₀Lu₄₀ oxynitride with 50% N", "nominal_atomic_percent": {"Hf": 24.59, "Lu": 16.39, "N": 29.51, "O": 29.51}, "how_its_cells_were_made": "The learned potential PET-MAD-S 1.6 cooled 6 melts of about 100 atoms (starting temperature 4400 to 4500 K) at 98 to 300 K/ps, with its pressure corrected to DFT's, to 45% of their starting temperature, and then to 300 K in a few ps. VASP, in r²SCAN+rVV10 without spin, then relaxed each glass's atoms and volume at 0 K. Springs kept the hot anions from pairing. So fast a quench leaves more disorder than a real glass has, and the composition may really crystallise or unmix.", "cell": "Number 2 of 6. One cell's values scatter about the glass's.", "atoms_in_the_cell": {"Hf": 24, "Lu": 17, "N": 29, "O": 30}, "structure": {"method": "A learned potential's quench, last relaxed in r²SCAN+rVV10 by our DFT code.", "cubic_cell_side_angstrom": 11.177, "positions_angstrom": {"Hf": [[8.47, 1.36, 4.12], [7.35, 6.9, 1.32], [5.62, 8.92, 7.12], [5.53, 3.75, 3.29], [2.99, 0.15, 8.24], [5.9, 1.62, 9.61], [4.17, 6.93, 0.93], [5.65, 6.62, 3.79], [7.99, 10.26, 9.62], [2.65, 3.29, 5.89], [10.28, 8.73, 6.57], [8.07, 9.43, 4.43], [0.1, 1.94, 2.38], [3.38, 1.46, 3.63], [8.23, 4.47, 9.75], [0.84, 2.27, 8.31], [9.99, 7.54, 9.88], [9.97, 7.11, 3.92], [5.08, 9.99, 10.85], [8.01, 5.97, 6.72], [8.54, 4.04, 2.27], [0.95, 7.25, 1.13], [5.91, 3.46, 6.54], [6.78, 7.3, 9.46]], "Lu": [[0.16, 4.07, 10.95], [6.16, 0.73, 2.04], [0.74, 5.51, 7.4], [11.12, 4.22, 4.66], [4.19, 6.11, 6.65], [3.14, 1.5, 0.14], [9.32, 9.68, 1.5], [0.11, 10.62, 9.56], [2.06, 8.06, 9.36], [4.0, 9.49, 3.03], [3.45, 4.74, 9.66], [2.21, 6.91, 4.29], [5.52, 0.57, 5.89], [2.52, 4.32, 2.22], [8.93, 2.09, 7.55], [8.82, 1.71, 10.9], [0.45, 9.94, 3.88]], "N": [[6.21, 9.29, 9.04], [8.75, 7.71, 5.7], [6.75, 0.09, 11.17], [1.59, 1.03, 9.78], [2.21, 5.35, 5.76], [8.53, 6.33, 8.77], [9.78, 10.26, 5.17], [2.42, 1.69, 7.12], [7.22, 2.52, 2.93], [6.09, 6.98, 7.5], [0.45, 8.61, 10.81], [1.78, 2.81, 3.92], [2.47, 5.76, 0.37], [8.24, 8.25, 10.93], [4.57, 2.6, 5.01], [4.13, 5.53, 3.06], [7.81, 0.91, 8.84], [5.73, 6.33, 10.89], [4.26, 2.51, 2.15], [7.93, 10.89, 2.95], [8.37, 7.98, 2.9], [0.43, 8.01, 5.13], [10.0, 2.56, 3.86], [5.54, 8.0, 2.17], [4.29, 0.24, 9.81], [9.97, 2.89, 1.14], [9.83, 3.27, 9.42], [6.83, 5.31, 2.6], [6.21, 5.15, 5.39]], "O": [[4.3, 7.77, 5.04], [4.21, 10.3, 6.9], [9.55, 5.25, 3.47], [9.93, 5.34, 6.21], [9.59, 9.34, 8.57], [0.52, 3.44, 6.6], [4.24, 4.15, 7.43], [2.95, 6.46, 8.34], [0.1, 7.37, 8.22], [4.31, 2.91, 10.27], [4.19, 10.85, 1.35], [2.57, 8.02, 2.28], [1.43, 4.17, 9.12], [6.74, 9.94, 5.88], [1.7, 9.78, 8.26], [10.62, 0.88, 7.95], [10.8, 6.11, 11.16], [3.7, 8.44, 10.77], [9.58, 10.91, 10.88], [8.41, 5.23, 0.49], [5.41, 1.75, 7.68], [7.45, 1.81, 5.82], [2.36, 10.82, 3.67], [5.03, 0.07, 3.87], [10.92, 8.35, 2.46], [7.1, 3.01, 10.58], [0.92, 5.76, 2.98], [10.85, 0.03, 2.29], [1.51, 2.78, 1.02], [7.52, 3.97, 7.74]]}}, "density": {"method": "The volume that VASP's r²SCAN+rVV10 gave after the learned potential's quench.", "known_error": "It was 4% from the measured density (root mean square) in 45 oxide glasses and dense films.", "g_per_cm3": 9.69}, "thermal_conductivity": {"method": "Calculated by the harmonic theory of Allen and Feldman, in r²SCAN+rVV10 without spin, by our plane-wave PAW DFT code. That relaxed the cell's atoms again at its volume, to 0.003 eV/Å, and found its force constants by perturbation theory, at 500 eV and Γ. They were interpolated to 4×4×4 wavevectors, with the long-ranged forces of the Born charges. A mode's diffusivity sums its couplings to the others by the heat flux, and we gave that sum's delta function a Gaussian's standard deviation of 1.1 meV, which is four spacings of the lower half of the modes. The modes have Bose–Einstein statistics, and the structure is frozen at every temperature. Anharmonicity, the long free paths of sound waves, any electrons' heat and a film's interfaces are left out.", "known_error": "It usually reads low, and it failed its check on films. For about 55 bulk oxide glasses at room temperature, it gave a median 0.8 of the measured value, and 0.65 to 1.1 for eight in ten. About a quarter of those were measured as diffusivities, which we multiplied by our own heat capacities. For 19 oxide and nitride films the median was 0.8 too, but that range was 0.5 to 1.6, and it predicted the changes between one laboratory's films no better than assuming none. In–Zn and In–Ga–Zn oxides read 0.45 to 0.75, and no oxide of Hf or Zr could be checked. Other temperatures are nearly unchecked, and the cold values can be much lower still, as Si₃N₄'s was at 100 K.", "at_300_k_w_per_m_k": 0.739, "along_x_y_and_z_at_300_k_w_per_m_k": [0.761, 0.778, 0.677], "by_temperature_w_per_m_k": {"100 K": 0.403, "150 K": 0.527, "200 K": 0.622, "250 K": 0.69, "300 K": 0.739, "400 K": 0.8, "500 K": 0.833, "600 K": 0.853}}, "dielectric_response": {"method": "Perturbation theory in r²SCAN+rVV10 by our DFT code, on a shifted 2×2×2 mesh, with the ions' part from the harmonic modes at Γ. One soft mode can dominate that part in a cell.", "known_error": "These weren't themselves checked against measurements. In 356 oxide cells both constants were a median 2% above those of a method in VASP, whose static constant erred by about 25% against measured oxides. That one was 1.6 to 1.8 times too high for five of nine films with much La or Zr, and only 0.4 to 0.6 of the four highest measured constants, those of Nb₂O₅, SrTa₂O₆, LaLuO₃ and a bismuth borate.", "electronic_dielectric_constant": 5.58, "static_dielectric_constant": 25.7, "mean_born_charges_e": {"Hf": 4.61, "Lu": 3.71, "N": -3.23, "O": -2.67}}, "notes_on_the_results": {"remarks": ["2 of the 6 melts showed Bragg peaks at first, and ended amorphous only when cooled again, faster."]}, "run_times": ["r²SCAN+rVV10 relaxation, perturbation theory with a field and Allen–Feldman sums in our DFT code (100 atoms): 1,298 s on 16 vCPUs (AMD EPYC)."]}